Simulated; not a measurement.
{"property": "hyperfine couplings of a paramagnetic defect, as ESR and ENDOR would see them", "host": "β-Si₃N₄", "formula": "Si3N4", "defect": "Pb on a site of Si", "symbol": "Pb_Si", "charge": -1, "spin_S": "1/2", "method": "Every coupling is calculated by DFT, and not measured, in the plane-wave PAW program VASP 6.6.1 (a patched build), with the tensors as in Szász, Hornos, Marsman and Gali (Phys. Rev. B 88, 075202). Each is under its method's name: the screened hybrid HSE06; DD-PBE0, an unscreened hybrid with a share of 1/ε∞ = 0.248 of exact exchange (with ε∞ from r²SCAN in our DFT code); the meta-GGA r²SCAN; or the GGA PBEsol. With less exact exchange a trapped carrier tends to spread further. The cell has 168 sites, on r²SCAN's lattice from our DFT code, with the Γ point alone, a cutoff of 400 eV and the PAW files N, Pb_d and Si_GW. The starting structure and the spin came from an earlier search over sites, shapes and spins, in r²SCAN and HSE06 in our DFT code. HSE06 relaxed it at that spin, aiming at forces under 0.05 eV/Å. Each method was then made self-consistent at that one structure and spin, from HSE06's orbitals. The contact term includes VASP's perturbative term for the core's polarisation at N, which VASP finds with a GGA's potential in every method. It leaves out the frozen core's polarisation at Pb and Si. The calculation is scalar-relativistic, with no spin–orbit coupling, and so has no g shift and no orbital term. It has no vibrations either. Nuclear spins, moments and abundances are from EasySpin's table, after Stone (IAEA INDC(NDS)-0658 and 0650).", "lab_check": "For nuclei other than transition-metal guests' own, the method passed its check against 73 measured couplings of 45 centres: HSE06's median error in a coupling's size was 7%, with 65 within 30%. DD-PBE0's was 7%, r²SCAN's 10% and PBEsol's 19%. HSE06's median error in 16 measured quadrupole couplings' sizes was 8%, and 58 of 71 centres had the point group of their source's model. Signs weren't checked, and many of the measured values were read from abstracts or from others' tables. Another 8 measured centres have no finished calculation.", "known_error": "In tests in HSE06 on a few centres, the largest coupling of the atom with the most spin changed by up to 7% in a cell twice as large (5 centres, in SiC, AlN, Si₃N₄ and HfO₂), by up to 3% with a higher cutoff and finer grids (9 centres), and by under 1% when relaxed further (10). In the first two of those tests, weaker couplings changed by up to 11% and 6%. All of those were at the Γ point. For five more centres in smaller cells of InGaZnO₄, In₂O₃ and ZnO, three of them at a mean-value point, the higher cutoff and finer grids changed none by over 4%. In narrower gaps the spin reaches further, and the errors are larger: for Se⁺ in Si, in PBEsol, 512 sites on a mesh changed the nearest Si's coupling by about 20%, and a weaker one by over a factor of two. Each PAW file was tested on a few small radicals or free ions, against all-electron X2C in PySCF in the same functional, with the coupling's operator by our own code. Each isotope below has VASP's error in a for the worst test with s-like spin, and for the worst with pure p or d spin, whose a comes from polarisation alone, where there was such a test. Those errors are percentages of the all-electron HSE06 value, and a positive one lies on the side away from zero. With p or d spin, much of r²SCAN's and PBEsol's difference from HSE06 in a is this error in the core's treatment, so b and the atoms' spins compare the functionals more fairly. The field gradients weren't tested in that way. Quadrupole couplings of B, Zn, Ga, Ge and In may be somewhat off. Searching 47 defects again, with three times the random moves, found a state that was over 0.1 eV lower at 5 of their 154 stable charges (3%), all in oxides.", "definitions": "Couplings are for H = S·A·I, with the state's whole spin S, and include the sign of the isotope's magnetic moment. The isotropic part a is the contact term. The axial part b is half of the dipolar principal value of largest size, so an axial tensor has a + 2b along its axis and a − b across it. At g = 2, 28.0 MHz splits a line by 1 mT. Vzz is the electric field gradient's principal value of largest size, and η is |Vxx − Vyy|/|Vzz|. In the methods other than HSE06, b and Vzz are from the principal values whose axes lie nearest to HSE06's. An atom's spin is the net spin, in electrons, of all the space that is nearer to it than to any other atom, so a vacancy's is shared among its neighbours. The parts by angular momentum are those within its PAW sphere, which misses much of a diffuse orbital and can take in some of a neighbour's. Places are in Å from the defect's middle. They and the axes are in the Cartesian frame of the primitive cell below. A small v is a vacancy.", "notes": ["In the search this charge was never the lowest, at any Fermi level in the gap, so it would be seen only out of equilibrium, as after light or irradiation."], "structure_in_HSE06": {"in_words": "One Pb lies on a 4-fold site of Si, with 4 N at 2.12 to 2.15 Å.", "atoms_as_element_x_y_z_spin": ["Pb 0.00 0.00 0.00 0.29", "N 0.40 -2.09 0.00 0.11", "N 2.01 0.72 0.00 0.10", "N -0.90 0.55 -1.87 0.18", "N -0.90 0.55 1.87 0.18"]}, "spin_on_all_atoms_by_element": {"HSE06": {"N": 0.65, "Pb": 0.29, "Si": 0.06}, "DD-PBE0": {"N": 0.65, "Pb": 0.29, "Si": 0.06}, "r²SCAN": {"N": 0.65, "Pb": 0.29, "Si": 0.06}, "PBEsol": {"N": 0.64, "Pb": 0.27, "Si": 0.09}}, "isotopes": {"²⁰⁷Pb": {"I": "1/2", "γ/2π_MHz/T": 9.034, "natural_abundance_percent": 22.1, "tests_on_radicals": {"with s-like spin": {"all_electron_a_in_HSE06_MHz": 6962, "VASP's_error_percent": {"HSE06": 10, "r²SCAN": 14, "PBEsol": 14}}, "with pure p spin": {"all_electron_a_in_HSE06_MHz": 895, "VASP's_error_percent": {"HSE06": 6, "r²SCAN": 21, "PBEsol": 16}}, "VASP's_error_in_b_in_HSE06_percent": 4}}, "¹⁴N": {"I": "1", "γ/2π_MHz/T": 3.078, "Q_barn": 0.02044, "natural_abundance_percent": 99.632, "tests_on_radicals": {"with s-like spin": {"all_electron_a_in_HSE06_MHz": 127, "VASP's_error_percent": {"HSE06": 2, "r²SCAN": 13, "PBEsol": 5}}, "with pure p spin": {"all_electron_a_in_HSE06_MHz": 26.2, "VASP's_error_percent": {"HSE06": 6, "r²SCAN": 67, "PBEsol": 22}}, "VASP's_error_in_b_in_HSE06_percent": 3}}, "²⁹Si": {"I": "1/2", "γ/2π_MHz/T": -8.465, "natural_abundance_percent": 4.6832, "tests_on_radicals": {"with s-like spin": {"all_electron_a_in_HSE06_MHz": -416, "VASP's_error_percent": {"HSE06": 1, "r²SCAN": -5, "PBEsol": 2}}, "with pure p spin": {"all_electron_a_in_HSE06_MHz": -145, "VASP's_error_percent": {"HSE06": 3, "r²SCAN": -15, "PBEsol": 8}}, "VASP's_error_in_b_in_HSE06_percent": -1}}}, "about_the_shells": "No symmetry was imposed on the runs. The approximate point group has those of the crystal's operations that keep the nearby atoms within 0.07 Å (0.2 Å in a flexible network, if its bonds match), and the main spins and their couplings within 15%, in HSE06 or on a mesh if one was run. Spins and tensors are averaged over it, since the supercell and its k-point often have less symmetry than the defect. Where they split like nuclei by more than that, the group found is too low. A shell is the nuclei of one element that lie about as far from the defect's middle and whose principal values match within about 5% of the largest, by symmetry or by chance. Its values are their mean, and its place, neighbours and axis are those of one of them. Only the defect's own atoms, those with the most spin and the most strongly coupled are given, and none that lies nearly as close to the defect's image in the next cell. The values are for one frozen structure, whose spin can be gathered on fewer atoms than ESR finds. A real centre that hops or tunnels between like distortions shows their average, and one on another of the host's sites may differ.", "approximate_point_group": "Cs", "shells": [{"nucleus": "²⁰⁷Pb", "count": 1, "role": "the defect's own and the one with the most spin in HSE06", "place_Å": "0.00 0.00 0.00", "neighbours": "4 N at 2.12 to 2.15 Å", "spin_on_each_atom": {"HSE06": 0.293, "DD-PBE0": 0.293, "r²SCAN": 0.287, "PBEsol": 0.274}, "spin_in_its_sphere_in_HSE06": {"s": 0.261, "p": -0.022, "d": 0.003}, "isotropic_a_MHz": {"HSE06": 33809, "DD-PBE0": 33812, "r²SCAN": 33796, "PBEsol": 30543}, "axial_b_MHz": {"HSE06": -32.2, "DD-PBE0": -32.4, "r²SCAN": -28.9, "PBEsol": -17.4}, "principal_values_in_HSE06_MHz": [33868, 33815, 33745]}, {"nucleus": "¹⁴N", "count": 2, "place_Å": "-0.90 0.55 1.87", "from_the_nearest_atom_with_the_most_spin_Å": 2.15, "neighbours": "2 Si at 1.65 to 1.66 Å and 1 Pb at 2.15 Å", "spin_on_each_atom": {"HSE06": 0.184, "DD-PBE0": 0.184, "r²SCAN": 0.183, "PBEsol": 0.172}, "spin_in_its_sphere_in_HSE06": {"s": 0.023, "p": 0.124}, "isotropic_a_MHz": {"HSE06": 64.8, "DD-PBE0": 65.0, "r²SCAN": 66.4, "PBEsol": 56.0}, "core's_part_of_a_in_HSE06_MHz": -8.57, "axial_b_MHz": {"HSE06": 9.46, "DD-PBE0": 9.49, "r²SCAN": 9.46, "PBEsol": 8.48}, "principal_values_in_HSE06_MHz": [83.7, 55.5, 55.2], "axis_of_b_in_HSE06": "-0.42 0.22 0.88", "quadrupole_coupling_eQVzz/h_MHz": {"HSE06": -1.83, "DD-PBE0": -1.83, "r²SCAN": -1.77, "PBEsol": -1.75}, "η_in_HSE06": 0.15}, {"nucleus": "¹⁴N", "count": 1, "place_Å": "0.40 -2.09 0.00", "from_the_nearest_atom_with_the_most_spin_Å": 2.12, "neighbours": "2 Si at 1.66 Å and 1 Pb at 2.12 Å", "spin_on_each_atom": {"HSE06": 0.113, "DD-PBE0": 0.113, "r²SCAN": 0.115, "PBEsol": 0.112}, "spin_in_its_sphere_in_HSE06": {"s": 0.018, "p": 0.073}, "isotropic_a_MHz": {"HSE06": 54.1, "DD-PBE0": 54.3, "r²SCAN": 55.3, "PBEsol": 48.6}, "core's_part_of_a_in_HSE06_MHz": -4.67, "axial_b_MHz": {"HSE06": 5.61, "DD-PBE0": 5.63, "r²SCAN": 5.7, "PBEsol": 5.28}, "principal_values_in_HSE06_MHz": [65.3, 48.5, 48.5], "axis_of_b_in_HSE06": "-0.38 0.93 0.00", "quadrupole_coupling_eQVzz/h_MHz": {"HSE06": -2.1, "DD-PBE0": -2.1, "r²SCAN": -2.04, "PBEsol": -1.99}, "η_in_HSE06": 0.08}, {"nucleus": "¹⁴N", "count": 1, "place_Å": "2.01 0.72 0.00", "from_the_nearest_atom_with_the_most_spin_Å": 2.13, "neighbours": "2 Si at 1.66 Å and 1 Pb at 2.13 Å", "spin_on_each_atom": {"HSE06": 0.096, "DD-PBE0": 0.096, "r²SCAN": 0.097, "PBEsol": 0.096}, "spin_in_its_sphere_in_HSE06": {"s": 0.013, "p": 0.066}, "isotropic_a_MHz": {"HSE06": 36.4, "DD-PBE0": 36.5, "r²SCAN": 37.3, "PBEsol": 32.1}, "core's_part_of_a_in_HSE06_MHz": -4.48, "axial_b_MHz": {"HSE06": 5.1, "DD-PBE0": 5.11, "r²SCAN": 5.14, "PBEsol": 4.85}, "principal_values_in_HSE06_MHz": [46.6, 31.3, 31.3], "axis_of_b_in_HSE06": "0.93 0.36 0.00", "quadrupole_coupling_eQVzz/h_MHz": {"HSE06": -2.08, "DD-PBE0": -2.08, "r²SCAN": -2.06, "PBEsol": -1.96}, "η_in_HSE06": 0.1}, {"nucleus": "²⁹Si", "count": 2, "place_Å": "0.11 -0.10 5.89", "from_the_nearest_atom_with_the_most_spin_Å": 5.89, "neighbours": "4 N at 1.70 to 1.73 Å", "spin_on_each_atom": {"HSE06": 0.003, "DD-PBE0": 0.003, "r²SCAN": 0.003, "PBEsol": 0.003}, "spin_in_its_sphere_in_HSE06": {"s": 0.001, "p": 0.001}, "isotropic_a_MHz": {"HSE06": -9.48, "DD-PBE0": -9.37, "r²SCAN": -10.6, "PBEsol": -12.4}, "axial_b_MHz": {"HSE06": -0.47, "DD-PBE0": -0.47, "r²SCAN": -0.51, "PBEsol": -0.52}, "principal_values_in_HSE06_MHz": [-10.4, -9.04, -8.98], "axis_of_b_in_HSE06": "0.72 -0.17 0.67"}, {"nucleus": "²⁹Si", "count": 2, "place_Å": "0.08 -0.08 3.03", "from_the_nearest_atom_with_the_most_spin_Å": 3.04, "neighbours": "4 N at 1.65 to 1.76 Å", "spin_on_each_atom": {"HSE06": 0.003, "DD-PBE0": 0.003, "r²SCAN": 0.003, "PBEsol": 0.005}, "spin_in_its_sphere_in_HSE06": {"s": -0.001, "d": 0.002}, "isotropic_a_MHz": {"HSE06": 8.46, "DD-PBE0": 8.44, "r²SCAN": 8.51, "PBEsol": 6.35}, "axial_b_MHz": {"HSE06": -0.73, "DD-PBE0": -0.73, "r²SCAN": -0.74, "PBEsol": -0.78}, "principal_values_in_HSE06_MHz": [9.57, 8.82, 7.0], "axis_of_b_in_HSE06": "0.82 -0.56 0.15"}, {"nucleus": "²⁹Si", "count": 2, "place_Å": "-2.41 1.15 1.54", "from_the_nearest_atom_with_the_most_spin_Å": 3.08, "neighbours": "4 N at 1.66 to 1.77 Å", "spin_on_each_atom": {"HSE06": 0.006, "DD-PBE0": 0.006, "r²SCAN": 0.006, "PBEsol": 0.009}, "spin_in_its_sphere_in_HSE06": {"s": -0.001, "p": 0.001, "d": 0.002}, "isotropic_a_MHz": {"HSE06": 5.38, "DD-PBE0": 5.38, "r²SCAN": 5.34, "PBEsol": 3.17}, "axial_b_MHz": {"HSE06": -1.22, "DD-PBE0": -1.22, "r²SCAN": -1.25, "PBEsol": -1.36}, "principal_values_in_HSE06_MHz": [6.96, 6.26, 2.94], "axis_of_b_in_HSE06": "0.51 0.29 0.81"}, {"nucleus": "²⁹Si", "count": 2, "place_Å": "0.35 -2.84 -1.49", "from_the_nearest_atom_with_the_most_spin_Å": 3.22, "neighbours": "4 N at 1.66 to 1.76 Å", "spin_on_each_atom": {"HSE06": 0.006, "DD-PBE0": 0.006, "r²SCAN": 0.006, "PBEsol": 0.008}, "spin_in_its_sphere_in_HSE06": {"p": 0.002, "d": 0.002}, "isotropic_a_MHz": {"HSE06": 4.43, "DD-PBE0": 4.41, "r²SCAN": 4.21, "PBEsol": 3.19}, "axial_b_MHz": {"HSE06": -1.16, "DD-PBE0": -1.16, "r²SCAN": -1.19, "PBEsol": -1.26}, "principal_values_in_HSE06_MHz": [5.87, 5.32, 2.1], "axis_of_b_in_HSE06": "0.19 -0.37 0.91"}], "agreement_between_methods": {"about": "Each is against HSE06. The overlap is 1 − Σ|s − s′|/Σ(|s| + |s′|) over all atoms, and is 1 where their spins are the same. The counts and the mean are over the shells above that have a principal value of 5 MHz or more in HSE06, and the mean is of the changes' sizes, in the principal value whose axis lies nearest to that of HSE06's largest. DD-PBE0 has nearly HSE06's share of exact exchange in this host, so their agreement is little test.", "DD-PBE0": {"overlap_of_the_atoms'_spins": 1.0, "shells_with_the_same_sign_of_a": "8 of 8", "same_strongest_shell": true, "mean_change_in_the_largest_principal_value_percent": 0}, "r²SCAN": {"overlap_of_the_atoms'_spins": 0.99, "shells_with_the_same_sign_of_a": "8 of 8", "same_strongest_shell": true, "mean_change_in_the_largest_principal_value_percent": 3}, "PBEsol": {"overlap_of_the_atoms'_spins": 0.96, "shells_with_the_same_sign_of_a": "8 of 8", "same_strongest_shell": true, "mean_change_in_the_largest_principal_value_percent": 18}}, "host_crystal": {"space_group": "P6_3/m", "primitive_cell_Å": ["0.0000 0.0000 -2.9061", "3.8027 -6.5865 0.0000", "-7.6055 0.0000 0.0000"], "supercell_matrix": [[0, 2, 1], [0, 1, -1], [-4, -1, 0]], "nearest_image_Å": 13.2}, "run_times": ["a rough start in PBEsol or PBEsol+U, an HSE06 relaxation, and the couplings in HSE06 and then in the three other methods, in VASP (168 atoms): 3,798 s on 16 vCPUs (Intel Xeon)."]}